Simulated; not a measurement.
{"formula": "Ag2GeO3", "space_group": "P2_12_12_1", "property": "point defect", "of": {"defect": "interstitial O"}, "method": {"name": "HSE06 supercell at one k-point, with the atoms held where r²SCAN left them after a search in PBEsol, and corrected for its size", "program": "VASP 6.6.1, with our DFT code for the band gap and the permittivities, and pydefect 0.10.1 for the correction", "known_error": "This sort of defect wasn't checked systematically, but donors' levels deeper than 0.1 eV were 0.3 eV from measured ones on average, and anion vacancies' 0.5 eV."}, "notes": ["Charges from 0 to −2 were calculated, in a supercell of 96 atoms whose images lie 11.6 Å apart. There, at one mean-value k-point, away from Γ, VASP relaxed nine defect structures with PBEsol, and then, with r²SCAN, the best at each charge that the defect held. A relaxation stops, often at its first step in the second functional, once it is predicted to gain under 4 meV more in the first or 8 meV in the second, and that gain is counted. One that runs out of steps may have up to 50 meV left. The size correction (after Kumagai and Oba) uses a static permittivity of 9.2 to 9.7 by axis, from our DFT code's perturbation theory with r²SCAN. That functional gives this crystal a direct gap of only 0.51 eV, so the permittivity is a rough one, from a coarse k-mesh that avoids the points of high symmetry.", "Each charge's spin was chosen in PBEsol, at a k-point that splits degenerate levels, so a higher one may be the true one. Only its likeliest places were calculated, so a lower one may have been missed. Only the nearest neighbours are listed, so longer bonds may be left out.", "The remaining notes are on the crystal's structure and ground state.", "r²SCAN puts Cu's and Ag's filled d levels too high, so such a compound's gap is typically 0.8 to 1.5 eV too narrow, and can close."], "caution": "Some of these results are doubtful; see the notes after them.", "structure": {"cell": {"a": 4.655, "b": 6.985, "c": 10.569}, "sites": [["Ag", "4a", 0.0174, 0.1039, 0.2729], ["Ag", "4a", 0.0905, 0.1292, 0.6245], ["Ge", "4a", 0.019, 0.6319, 0.5646], ["O", "4a", 0.1516, 0.9154, 0.959], ["O", "4a", 0.1945, 0.6436, 0.7107], ["O", "4a", 0.2279, 0.3282, 0.9404]], "relaxed_in": "r²SCAN", "starting_structure": "a calculated one from the Materials Project"}, "values": {"host_band_gap_eV": 1.31, "stable_charges": null, "transition_levels": [{"charges": "0/-1", "above_valence_band_eV": null, "below_conduction_band_eV": null}]}, "ground_state": {"method": "r²SCAN", "program": "our DFT code", "energy_above_hull_meV_per_atom": 15, "magnetic_order": "none"}, "notes_on_the_results": {"notes": ["VASP then ran HSE06 on three of the defect's structures and on the perfect cell, with the atoms held. Those are the states that were stable in r²SCAN or might become so, and the hybrid hasn't tested any other charge. The valence-band top is the perfect cell's highest level, moved by r²SCAN's step from its k-point to the true top, and the gap of 1.3 eV is HSE06's by our DFT code.", "The study in r²SCAN has these doubts. At a charge of 0 the search missed a lower structure, that of the next charge, so its energy and levels aren't settled. That charge may be the lowest in mid-gap, so the energy there isn't settled. The hybrid ran only on its structures, so a level beside a charge of 0 isn't settled here either.", "As the Fermi level rises through the gap, the defect's charge seems to go from 0 to −1. (0/−1) isn't settled, and came out 0.22 eV above the valence-band top and 1.09 eV below the conduction-band bottom. No positive state was found to be stable in the gap.", "Counting from the valence-band top, the study from r²SCAN's energies, in the same gap, has (0/−1) at 0.71 eV. Not all of that study's levels are settled.", "At a charge of −1, with one unpaired electron and 81% of the atoms' spin on one Ag and two O, it has 2 Ge at 1.95 to 2.00 Å and 2 Ag at 2.08 to 2.25 Å. At a charge of 0, it has 1 Ge at 1.93 Å and 2 Ag at 2.01 to 2.05 Å.", "No run was made at a positive charge, since the search stops where PBEsol shows no level of the defect's own for more holes, so such a state isn't ruled out."]}, "run_times": {"this_property": ["Our DFT code, r²SCAN single point (24 atoms, 36 k-points): 24 s on 4 vCPUs (AMD EPYC).", "Our DFT code, HSE06 single point with band energies (24 atoms, 64 k-points, bands at 1 k-point): 2.7 min on 32 vCPUs (AMD EPYC).", "Our DFT code, r²SCAN single point with band energies (24 atoms, 64 k-points, bands at 4 k-points): 1.7 min on 4 vCPUs (Intel Xeon).", "Our DFT code, r²SCAN DFPT permittivity and Born charges with their ground state (24 atoms, 30 k-points): 5.7 min on 16 vCPUs (AMD EPYC).", "Our DFT code, r²SCAN DFPT Γ-point phonons with their ground state (24 atoms, 30 k-points): 79 min on 16 vCPUs (AMD EPYC).", "pydefect, finite-size charge corrections, 8 runs: 2 s each on 4 vCPUs (AMD EPYC), summing to 16 s.", "Its runs, timed or not, include those on the perfect crystal, and the semilocal search for the defect's structures."]}}